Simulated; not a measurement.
{"subject": "A step of wet etching: the Si–H bond of Si(OSiH₃)₂(SiH₃)–H, attacked in water by H₂O₂ with HCl, as an oxidant, with 3 further water molecules", "context": "The cluster is a free molecule that stands for one site of silicon's native oxide, with no lattice to hold it. The etchant is met in the SC-2 clean. Clusters and etchants are crossed systematically, so this needn't be a workable etch, and one step's rate isn't a film's etch rate.", "cluster_smiles": "[SiH3]O[Si:1]([SiH3])(O[SiH3])[H:2]", "etchant_smiles": "[OH:3][OH:4].Cl", "numbered_atoms": "1 is the centre, 2 leaves it, and 3 or an atom like it attacks, and parts from 4. Protons on N, O, S and halogens are free to move, so the names are of the starting forms.", "total_charge": 0, "method": {"search": "A learned potential (OrbMol-v2), with a correction for the solvent that we fitted to DFT, searched at random for the complexes, intermediates and saddles, with protons passing directly or by way of the other molecules. It kept only paths on which the named etchant breaks the named bond, though a water may bind the centre too, and which leave the cluster's other bonds whole. So an attack by another of the molecules, on another bond or on a capping group may be faster. Most of that search ran on a quicker network that we taught to copy the potential, which then refined the lowest. A further search sought only a 1,2-shift, in which the oxidant's O binds one end of the bond, and the other end moves on to it as the oxidant splits. All structures are closed shells, so no path by way of radicals, or of the solid's own electrons and holes, was searched.", "structures_and_vibrations": "B3LYP-D4 in PySCF, in a C-PCM continuum of water with SMD's radii (but at least 2 Å for metals), then converged the lowest candidates, followed each saddle downhill to both its ends by relaxations in short steps, and gave the vibrations, by differences of its forces. Its basis is def2-SVP on H to F, and def2-TZVP on heavier atoms without the main groups' f functions, with diffuse functions on N, chalcogens and halogens. Every structure, vibration and energy here is from DFT or beyond. ", "energies": "Final energies are single points by PySCF, in the def2-TZVPD basis with density fitting, in SMD's continuum of water at 25 °C, with SMD18's radii for Br and I and at least 2 Å for each metal. Elements past Kr have def2's scalar-relativistic core potentials, and there is no other relativity, no spin–orbit coupling and no counterpoise correction. The second continuum is C-PCM, with 1.2 times the van der Waals radii (1.32 Å for H, and at least 2.4 Å for metals) and no surface tensions. The values in a vacuum are on the same structures. There most ions with two or more negative charges don't bind their last electrons, which only the basis holds in. CCSD(T) is a composite estimate of its basis limit in a vacuum, with ωB97M-V's solvation energy added: Hartree–Fock in quadruple zeta, MP2's correlation extrapolated from triple and quadruple zeta (both by PySCF), and Psi4's DLPNO-CCSD(T) less its local MP2 in triple zeta, with its normal cut-offs, but for a tight one on pairs and looser ones on triples. The bases are jun-cc-pV(n+d)Z for H, B to F and Al to Cl, cc-pwCVnZ for the d block, and aug-cc-pwCVnZ less its highest diffuse shell for the heavier p block, with core potentials from Cu on. The d block's outer cores and the heavier p block's d shells are correlated, and other cores are frozen. On 14 small reactions of ours, the local approximation was 0.014 eV (0.6% of their mean size) from canonical CCSD(T) on average, and at most 0.04 eV (3%), and bound every complex a little too weakly.", "charges_and_bond_orders": "Charges, Wiberg's bond orders (both in intrinsic atomic orbitals) and frontier levels are ωB97M-V's in SMD. Atoms are numbered by their lines in that point's own structure, and angles are in degrees.", "free_energies": "A free energy adds to each method's energy the zero-point and thermal terms of a rigid rotor and harmonic oscillator, with Grimme's free-rotor entropy for soft modes, at 1 mol/L. Each state is the lowest arrangement that was found for it, with no symmetry number or entropy of conformers, so values are for one bond. Changes of conformer and of hydrogen bonds, the moves of protons away from an intermediate's centre or within the reactants' and products' complexes, and a metal's uptake of water are all taken to be fast.", "barriers_and_rates": "The barrier is the largest rise in free energy along the path, from the separate reactants, their complex, or any intermediate that is reached before that rise's top. B3LYP-D4, with estimated thermal terms, judges which minima off the path are so reached. But where such a minimum seemed deep enough to raise the barrier, and its way in lay within about 30 kJ/mol of that top, ωB97M-V at 25 °C settles it for all methods. Every method's barrier is along the path that is lowest by ωB97M-V, which needn't be its own lowest. Rates are Eyring's, with no tunnelling or recrossing. The continuum is that of pure water at 25 °C at every temperature, which is a rough stand-in for a hot or concentrated bath, and its own entropy is counted in the energy. Bringing molecules together costs a gas's entropy here, so a barrier from the separate reactants probably grows too fast with temperature, by roughly 15 kJ/mol in 100 K, and these rates give no reliable activation energy."}, "known_errors": "These calculations missed their check against measurements, in every method. On 31 measured rates of molecules in water, ωB97M-V's barriers are 13 kJ/mol (17%) off on average, which is over a hundredfold in rate. It orders 49 of 53 clearly different pairs of molecules' rates rightly, but its differences are about as far off as the measured ones are large. Against 19 etch rates of Si, Ge and their compounds, each taken as one site's barrier, it's 27 kJ/mol (30%) off, and orders only 16 of 21 clear pairs rightly, so it doesn't predict selectivities. Its 22 activation energies are 30 kJ/mol (51%) too low on average. No molecule tested an oxidation, fluoride's attack on Si, or any bond of Si or Ge but Si–O, and nothing tested HfO₂, ZrO₂, a low-k film or any III–V compound but AlN. For Si–Si and Si–H bonds, ωB97M-V's barriers are 4 kJ/mol (5%) off on average against five etch rates of silicon, in baths with no oxidant. In our oxidations by peroxides, ωB97M-V is on average 14 kJ/mol (about 12% of the barrier) above CCSD(T) at 100 highest saddles whose O–O is over 1.7 Å, by up to 49, but on average level with it at 292 shorter ones. So a barrier with a long O–O is probably too high, and its choice between two mechanisms with unlike O–O lengths is unreliable. The products' complex is the lowest oxidised form that was found, which may lie further steps beyond the last saddle. In our own tests, three new searches in place of the one, with an earlier and less thorough way of following them up, moved 102 barriers by 4 kJ/mol (6%) on average, 13 of them by over 10, and by at most 26. Converging and vibrating the structures again in a triple-zeta basis on every atom moved 21 smaller cases' barriers by 1.2 kJ/mol (1.4%) on average, and by at most 4. The forces leave out the grid's response. Adding it, on a finer grid, moved 34 structures' free energies by 0.3 kJ/mol on average (0.4% of a typical barrier), and by at most 3.", "separate_reactants": {"about": "The zero of every level is the cluster alone at 1 mol/L, and the etchant together with its waters at 1 mol/L, each in the continuum. That leaves out the coming together of Cl⁻, H₃O⁺ and H₂O₂ from a dilute bath, whose free energy is +42 kJ/mol by ωB97M-V at 1 mol/L, from three waters round each.", "cluster": {"centre": "Si3", "centre's_charge": 1.24, "centre's_neighbours": [{"atoms": "Si3–H10", "group": "H, which leaves", "length_ang": 1.479, "bond_order": 0.88, "charge": -0.18}, {"atoms": "Si3–O2", "group": "O(Si)", "length_ang": 1.641, "bond_order": 0.73, "charge": -1.01, "hydrogen_bonds_accepted": 0, "angle_from_the_leaving_atom": 107}, {"atoms": "Si3–Si4", "group": "SiH₃", "length_ang": 2.351, "bond_order": 0.93, "charge": 0.31, "angle_from_the_leaving_atom": 114}, {"atoms": "Si3–O5", "group": "O(Si)", "length_ang": 1.641, "bond_order": 0.73, "charge": -1.01, "hydrogen_bonds_accepted": 0, "angle_from_the_leaving_atom": 107}], "highest_filled_eV": -9.711, "lowest_empty_eV": 0.897}, "etchant_with_its_waters": {"molecules": "H₂O₂ + Cl⁻ + H₃O⁺ + 2 H₂O", "highest_filled_eV": -9.955}}, "mechanism": "oxidation in one step", "lowest_path_found": [{"point": "the reactants' complex", "molecules": "Si₄H₁₀O₂ + H₂O₂ + Cl⁻ + H₃O⁺ + 2 H₂O", "free_energy_at_25_C_kJ_per_mol": {"ωB97M-V": 33.9, "PBE0-D3(BJ)": 31.4, "r²SCAN-D4": 32.0, "LC-ωPBE-D3(BJ)": 34.9, "ωB97M-V in C-PCM": 35.7}, "energy_without_thermal_terms_by_ωB97M-V_kJ_per_mol": -30.4, "centre": "Si3", "centre's_charge": 1.18, "centre's_neighbours": [{"atoms": "Si3–H7", "group": "H, which leaves", "length_ang": 1.483, "bond_order": 0.88, "charge": -0.17}, {"atoms": "Si3–O2", "group": "O(Si)", "length_ang": 1.655, "bond_order": 0.71, "charge": -1.0, "hydrogen_bonds_accepted": 1, "angle_from_the_leaving_atom": 108}, {"atoms": "Si3–Si4", "group": "SiH₃", "length_ang": 2.342, "bond_order": 0.95, "charge": 0.37, "angle_from_the_leaving_atom": 114}, {"atoms": "Si3–O5", "group": "O(Si)", "length_ang": 1.66, "bond_order": 0.72, "charge": -0.99, "hydrogen_bonds_accepted": 1, "angle_from_the_leaving_atom": 107}]}, {"point": "saddle 1", "what": "Between the two ends of its descents, Si3–O8 forms, H7–O8 forms, Si3–H7 breaks, O8–O9 breaks, H24 moves from O12 to O9 and H30 moves from O8 to O13.", "unstable_mode_per_cm": "571i", "that_mode_mostly_changes": ["H7–O8", "O8–O9"], "free_energy_at_25_C_kJ_per_mol": {"ωB97M-V": 126.1, "PBE0-D3(BJ)": 116.0, "r²SCAN-D4": 85.1, "LC-ωPBE-D3(BJ)": 144.8, "ωB97M-V in C-PCM": 132.8}, "energy_without_thermal_terms_by_ωB97M-V_kJ_per_mol": 68.7, "centre": "Si3", "centre's_charge": 1.28, "centre's_neighbours": [{"atoms": "Si3–H7", "group": "H, which leaves", "length_ang": 1.555, "bond_order": 0.63, "charge": -0.14}, {"atoms": "Si3–O2", "group": "O(Si)", "length_ang": 1.71, "bond_order": 0.59, "charge": -1.02, "hydrogen_bonds_accepted": 0, "angle_from_the_leaving_atom": 94}, {"atoms": "Si3–Si4", "group": "SiH₃", "length_ang": 2.342, "bond_order": 0.91, "charge": 0.3, "angle_from_the_leaving_atom": 122}, {"atoms": "Si3–O5", "group": "O(Si)", "length_ang": 1.671, "bond_order": 0.68, "charge": -1.02, "hydrogen_bonds_accepted": 0, "angle_from_the_leaving_atom": 121}, {"atoms": "Si3–O8", "group": "O(O)", "length_ang": 1.822, "bond_order": 0.48, "charge": -0.48, "hydrogen_bonds_accepted": 1, "angle_from_the_leaving_atom": 62}], "other_changing_bonds": [{"atoms": "H7–O8", "length_ang": 1.758, "bond_order": 0.18}, {"atoms": "O8–O9", "length_ang": 1.648, "bond_order": 0.72}, {"atoms": "O9–H24", "length_ang": 1.046, "bond_order": 0.61}, {"atoms": "O12–H24", "length_ang": 1.479, "bond_order": 0.22}]}, {"point": "the products' complex", "molecules": "Si₄H₁₀O₃ + H₃O⁺ + Cl⁻ + 3 H₂O", "free_energy_at_25_C_kJ_per_mol": {"ωB97M-V": -441.4, "PBE0-D3(BJ)": -440.1, "r²SCAN-D4": -442.7, "LC-ωPBE-D3(BJ)": -444.2, "ωB97M-V in C-PCM": -439.9}, "energy_without_thermal_terms_by_ωB97M-V_kJ_per_mol": -504.3, "centre": "Si3", "centre's_charge": 1.53, "centre's_neighbours": [{"atoms": "Si3–H7", "group": "H(O), which leaves", "length_ang": 2.873, "bond_order": 0, "charge": 0.41}, {"atoms": "Si3–O2", "group": "O(Si)", "length_ang": 1.629, "bond_order": 0.74, "charge": -1.01, "hydrogen_bonds_accepted": 0}, {"atoms": "Si3–Si4", "group": "SiH₃", "length_ang": 2.334, "bond_order": 0.91, "charge": 0.33}, {"atoms": "Si3–O5", "group": "O(Si)", "length_ang": 1.629, "bond_order": 0.73, "charge": -1.01, "hydrogen_bonds_accepted": 0}, {"atoms": "Si3–O9", "group": "OH", "length_ang": 1.654, "bond_order": 0.71, "charge": -0.88, "hydrogen_bonds_accepted": 0}]}], "barrier": {"at_25_C_kJ_per_mol": {"ωB97M-V": 126.1, "PBE0-D3(BJ)": 116.0, "r²SCAN-D4": 85.1, "LC-ωPBE-D3(BJ)": 144.8, "ωB97M-V in C-PCM": 132.8}, "range_over_the_methods_kJ_per_mol": 59.7, "that_range_as_percent_of_ωB97M-V's_barrier": 47, "by_ωB97M-V_it_runs": "from the separate reactants to saddle 1", "its_parts_by_ωB97M-V_kJ_per_mol": {"energy_in_a_vacuum": 97.8, "the_continuum": -29.1, "zero_point_energy": 0.5, "thermal_enthalpy": -0.6, "minus_T_times_entropy": 57.5}, "the_same_rise_by_the_structures'_B3LYP-D4_kJ_per_mol": 114.1}, "rates": [{"celsius": 25, "barrier_by_ωB97M-V_kJ_per_mol": 126.1, "log10_of_the_rate_per_second_with_1_mol_per_L_of_etchant_with_its_parts_together": {"ωB97M-V": -9.3, "PBE0-D3(BJ)": -7.5, "r²SCAN-D4": -2.1, "LC-ωPBE-D3(BJ)": -12.6, "ωB97M-V in C-PCM": -10.5}}, {"celsius": 80, "barrier_by_ωB97M-V_kJ_per_mol": 137.0, "log10_of_the_rate_per_second_with_1_mol_per_L_of_etchant_with_its_parts_together": {"ωB97M-V": -7.4, "PBE0-D3(BJ)": -5.9, "r²SCAN-D4": -1.3, "LC-ωPBE-D3(BJ)": -10.2, "ωB97M-V in C-PCM": -8.4}}], "rival_saddles": [{"between_the_same_states_as": "saddle 1", "point": "saddle 2", "what": "Between the two ends of its descents, Si3–O9 forms, H7–O12 forms, Si3–H7 breaks, O8–O9 breaks and H28 moves from O12 to O8.", "unstable_mode_per_cm": "750i", "that_mode_mostly_changes": ["Si3–H7", "O8–O9", "Si3–O9"], "free_energy_at_25_C_kJ_per_mol": {"ωB97M-V": 130.5, "PBE0-D3(BJ)": 109.2, "r²SCAN-D4": 73.7, "LC-ωPBE-D3(BJ)": 151.4, "ωB97M-V in C-PCM": 129.8}, "energy_without_thermal_terms_by_ωB97M-V_kJ_per_mol": 82.7, "centre": "Si3", "centre's_charge": 1.28, "centre's_neighbours": [{"atoms": "Si3–H7", "group": "H, which leaves", "length_ang": 1.558, "bond_order": 0.63, "charge": -0.11}, {"atoms": "Si3–O2", "group": "O(Si)", "length_ang": 1.618, "bond_order": 0.77, "charge": -1.0, "hydrogen_bonds_accepted": 0, "angle_from_the_leaving_atom": 108}, {"atoms": "Si3–Si4", "group": "SiH₃", "length_ang": 2.348, "bond_order": 0.91, "charge": 0.38, "angle_from_the_leaving_atom": 107}, {"atoms": "Si3–O5", "group": "O(Si)", "length_ang": 1.62, "bond_order": 0.76, "charge": -1.0, "hydrogen_bonds_accepted": 0, "angle_from_the_leaving_atom": 108}, {"atoms": "Si3–O9", "group": "OH(O)", "length_ang": 2.998, "bond_order": 0.08, "charge": -0.38, "hydrogen_bonds_accepted": 0, "angle_from_the_leaving_atom": 10}], "other_changing_bonds": [{"atoms": "O8–O9", "length_ang": 1.71, "bond_order": 0.69}, {"atoms": "O8–H28", "length_ang": 1.044, "bond_order": 0.62}, {"atoms": "O12–H28", "length_ang": 1.487, "bond_order": 0.22}]}], "net_reaction": {"about": "That bond's reaction with the neutral reagent, between separate molecules in the continuum with no explicit water, each at 1 mol/L but for water, which is pure. The path's own products may differ from these, as by taking up water. Against eight measured equilibria, ωB97M-V's net reactions are 28 kJ/mol (109%) too favourable for the four in which HF replaces a borate's OH, and 6 (47%) off on average for the rest.", "smiles": "OO + [SiH3]O[SiH]([SiH3])O[SiH3] >> O + O[Si]([SiH3])(O[SiH3])O[SiH3]", "free_energy_at_25_C_kJ_per_mol": {"ωB97M-V": -449.2, "PBE0-D3(BJ)": -441.9, "r²SCAN-D4": -446.8, "LC-ωPBE-D3(BJ)": -449.0, "CCSD(T)": -460.5, "ωB97M-V in C-PCM": -446.5}, "energy_without_thermal_terms_by_ωB97M-V_kJ_per_mol": -468.3}, "other_saddles_or_held_points": {"about": "These are the structures' own B3LYP-D4 energies, with no thermal terms, above the reactants' complex. None is on the paths above.", "list": [{"between": ["the reactants' complex", "an adduct"], "is_a_saddle": true, "energy_kJ_per_mol": 51.5, "changing_bonds_ang": ["O–H 1.16", "Si–Cl 2.62", "O–H 1.04", "O–H 1.26", "O–H 1.49"]}, {"between": ["the reactants' complex", "an adduct"], "is_a_saddle": true, "energy_kJ_per_mol": 61.1, "changing_bonds_ang": ["O–H 1.07", "Si–O 1.95", "O–H 1.14", "O–H 1.40", "O–H 1.28"]}, {"between": ["the reactants' complex", "an adduct"], "is_a_saddle": true, "energy_kJ_per_mol": 64.2, "changing_bonds_ang": ["Si–O 2.03", "O–H 1.28", "O–H 1.15"]}, {"between": ["the products' complex", "an adduct"], "is_a_saddle": true, "energy_kJ_per_mol": 85.9, "changing_bonds_ang": ["Si–H 1.59", "H–O 1.79", "O–O 1.66", "O–H 1.35", "O–H 1.11"]}, {"between": ["the products' complex", "an adduct"], "is_a_saddle": true, "energy_kJ_per_mol": 110.8, "changing_bonds_ang": ["O–H 1.46", "Si–H 1.54", "H–O 1.76", "O–O 1.65", "O–H 1.09", "O–H 1.05", "O–H 1.39"]}]}, "starts_in_the_search": 11527, "doubts": ["Some of these results are doubtful; see the notes after them."], "series": ["Si–H, with SiH₃ or OSiH₃ on the centre, in which what changes is the number of OSiH₃ groups on the centre", "Si(OSiH₃)₂(SiH₃)–H with each etchant"], "structures_ang": {"the separate cluster": ["Si -0.130 -2.521 0.706", "O -0.187 -1.541 -0.617", "Si -0.222 -0.019 -1.230", "Si -2.047 1.151 -0.322", "O 1.175 0.759 -0.861", "Si 2.127 1.476 0.278", "H 1.213 -2.439 1.330", "H -1.158 -2.097 1.688", "H -0.397 -3.907 0.261", "H -0.267 -0.149 -2.703", "H -3.322 0.463 -0.657", "H -2.097 2.537 -0.858", "H -1.918 1.218 1.158", "H 3.106 2.340 -0.419", "H 1.288 2.294 1.187", "H 2.836 0.436 1.060"], "the reactants' complex": ["Si 3.527 -0.667 0.651", "O 1.896 -1.002 0.570", "Si 0.678 -1.496 1.575", "Si -0.588 -3.138 0.487", "O -0.276 -0.182 1.924", "Si -0.209 1.067 3.037", "H 1.298 -1.946 2.845", "O -2.269 0.487 0.129", "O -2.104 1.907 0.284", "Cl 0.282 3.006 -1.353", "O -1.573 -0.222 -2.301", "O -1.728 2.011 -3.553", "O 0.928 0.000 -1.939", "H 3.922 -0.549 2.074", "H 4.273 -1.768 0.000", "H 3.762 0.605 -0.066", "H -1.699 -3.581 1.368", "H 0.299 -4.294 0.196", "H -1.143 -2.610 -0.783", "H -1.594 1.370 3.452", "H 0.599 0.610 4.192", "H 0.423 2.246 2.408", "H -1.610 0.122 0.769", "H -1.316 2.138 -0.283", "H 0.889 0.966 -1.734", "H -0.541 -0.251 -2.176", "H -1.916 0.003 -1.378", "H -2.585 2.462 -3.488", "H -1.128 2.498 -2.935", "H -1.734 0.624 -2.863", "H 1.235 -0.418 -1.109"], "saddle 1": ["Si -2.141 -2.901 -2.228", "O -0.750 -2.258 -1.658", "Si -0.086 -1.252 -0.446", "Si 1.593 -2.728 0.256", "O 0.462 -0.026 -1.440", "Si 0.601 0.142 -3.072", "H -1.436 -1.113 0.313", "O -0.128 -0.178 1.025", "O 1.253 0.604 1.468", "Cl -1.899 3.013 3.554", "O 0.890 2.887 0.076", "O 0.630 1.221 3.836", "O -1.476 2.039 0.828", "H -2.330 -2.510 -3.648", "H -2.085 -4.383 -2.148", "H -3.307 -2.422 -1.440", "H 0.974 -3.926 0.893", "H 2.370 -3.216 -0.919", "H 2.561 -2.161 1.232", "H 1.255 1.451 -3.316", "H 1.436 -0.935 -3.658", "H -0.728 0.138 -3.731", "H -1.658 2.398 1.779", "H 1.018 0.878 2.450", "H 1.111 2.894 -0.870", "H 1.225 1.443 0.920", "H 1.262 3.705 0.444", "H 1.328 1.723 4.288", "H -0.159 1.822 3.817", "H -1.099 1.099 0.930", "H -0.688 2.551 0.466"], "the products' complex": ["Si 2.212 0.306 -2.469", "O 2.114 -0.575 -1.078", "Si 1.276 -1.138 0.201", "Si 2.500 -2.812 1.271", "O -0.173 -1.712 -0.273", "Si -1.192 -2.336 -1.406", "H 0.706 1.654 0.571", "O 0.306 2.522 0.251", "O 1.022 0.173 1.178", "Cl -1.301 0.160 3.140", "O -0.971 3.179 2.377", "O -1.508 1.743 -1.318", "O -2.872 0.179 0.391", "H 2.732 1.658 -2.159", "H 0.865 0.416 -3.081", "H 3.134 -0.390 -3.395", "H 1.781 -3.266 2.491", "H 2.674 -3.973 0.359", "H 3.840 -2.305 1.666", "H -2.347 -2.948 -0.712", "H -0.477 -3.371 -2.193", "H -1.651 -1.262 -2.318", "H -0.212 2.874 1.069", "H 0.311 0.110 1.876", "H -2.400 0.154 1.256", "H -1.837 3.581 2.206", "H -1.167 2.270 2.714", "H -0.419 2.232 -0.446", "H -1.167 1.187 -2.037", "H -3.742 0.556 0.597", "H -2.036 1.134 -0.729"], "saddle 2": ["Si 2.793 -1.671 1.532", "O 2.431 -1.271 -0.029", "Si 1.514 -0.760 -1.260", "Si 2.805 -0.539 -3.210", "O 0.234 -1.714 -1.536", "Si -0.870 -2.855 -1.070", "H 0.980 0.661 -0.911", "O -0.544 3.078 0.513", "O 0.255 1.748 -0.206", "Cl -0.595 -0.526 1.690", "O -0.440 2.328 2.981", "O -2.888 2.654 -0.343", "O -3.418 0.160 0.510", "H 2.681 -0.480 2.402", "H 4.198 -2.145 1.527", "H 1.910 -2.758 2.003", "H 3.348 -1.871 -3.584", "H 1.952 -0.018 -4.307", "H 3.922 0.404 -2.951", "H -0.983 -3.824 -2.186", "H -2.182 -2.213 -0.845", "H -0.407 -3.554 0.148", "H -0.521 2.862 1.517", "H -0.088 1.042 0.429", "H -3.570 -0.468 -0.214", "H -1.221 2.575 3.502", "H -0.531 1.360 2.818", "H -1.523 2.923 0.183", "H -3.145 1.737 -0.048", "H -2.553 -0.117 0.898", "H -3.544 3.252 0.048"]}, "notes_on_the_results": {"doubts": ["By PBE0-D3(BJ) and r²SCAN-D4, saddle 2 is lower than saddle 1, so their own lowest path would cross that one."]}, "run_times": ["search by a learned potential (OrbMol-v2) plus a model of solvation, 2 runs (31 atoms): 433 to 825 s each on 32 vCPUs (AMD EPYC, Intel Xeon).", "convergence of saddles, with the descents to their ends, by B3LYP-D4 in C-PCM water, in PySCF, 9 runs (31 atoms): 105 to 3,018 s each on 16 vCPUs (AMD EPYC, Intel Xeon).", "relaxation of the lowest candidates by B3LYP-D4 in C-PCM water, in PySCF, 2 runs (31 atoms): 611 to 826 s each on 16 vCPUs (AMD EPYC).", "vibrations by B3LYP-D4 in C-PCM water, in PySCF, 4 runs (31 atoms): 749 to 1,634 s each on 32 vCPUs (AMD EPYC, Intel Xeon).", "def2-TZVPD single points in PySCF, in four functionals in SMD water, and in ωB97M-V also in C-PCM and a vacuum, 6 runs (31 atoms): 600 to 1,186 s each on 8 vCPUs (AMD EPYC, Intel Xeon).", "search by a learned potential (OrbMol-v2) plus a model of solvation, 5 runs (15 to 17 atoms): 148 to 351 s each on 16 vCPUs (AMD EPYC, Intel Xeon).", "relaxation of the lowest candidates by B3LYP-D4 in C-PCM water, in PySCF, 5 runs (3 to 16 atoms): 17 to 277 s each on 4 vCPUs (AMD EPYC, Intel Xeon).", "vibrations by B3LYP-D4 in C-PCM water, in PySCF, 2 runs (16 to 17 atoms): 169 to 204 s each on 16 vCPUs (AMD EPYC).", "vibrations by B3LYP-D4 in C-PCM water, in PySCF, 4 runs (3 to 15 atoms): 7 to 371 s each on 4 vCPUs (AMD EPYC, Intel Xeon).", "def2-TZVPD single points in PySCF, in four functionals in SMD water, and in ωB97M-V also in C-PCM and a vacuum, 6 runs (3 to 17 atoms): 18 to 329 s each on 4 vCPUs (AMD EPYC, Intel Xeon).", "search by a learned potential (OrbMol-v2) plus a model of solvation, 2 runs (3 to 4 atoms): 10 to 60 s each on 4 vCPUs (AMD EPYC).", "relaxation of the lowest candidates by B3LYP-D4 in C-PCM water, in PySCF (17 atoms): 199 s on 8 vCPUs (AMD EPYC)."]}